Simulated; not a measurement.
{"formula": "YInTeSe", "space_group": "R3m", "property": "lattice thermal conductivity", "of": {"temperature_K": 600}, "method": {"name": "the phonons' Boltzmann equation with three-phonon, four-phonon and isotope scattering, and wave-like tunnelling between branches, on forces from r²SCAN+rVV10", "program": "The DFT code, phono3py 4.13 and FourPhonon 1.3, with our own scripts for the force constants", "known_error": "In our tests near 300 K, some in PBEsol, crystals that were too anharmonic for this method or had imaginary modes came out at 0.3 to 4 times the measured value."}, "notes": ["Te and Se are ordered here on sites with like surroundings, over which a real sample may mix them at random. The conductivity is the ordered model's. Scattering by disorder is left out, so the disordered alloy's may be several times lower, above all where it mixes unlike masses.", "Wavevectors q are in the reciprocal axes of the conventional cell.", "The values leave out spin–orbit coupling.", "The remaining notes are on the crystal's structure and ground state.", "Without spin–orbit coupling, a narrow gap in r²SCAN+rVV10 of a compound of Sb, Te, Hg or Tl can be too wide as well as too narrow."], "caution": "Some of these results are doubtful; see the notes after them.", "structure": {"cell": {"a": 4.239, "c": 23.971}, "sites": [["Y", "3a", 0, 0, 0], ["In", "3a", 0, 0, 0.1639], ["Te", "3a", 0, 0, 0.5862], ["Se", "3a", 0, 0, 0.3932]], "relaxed_in": "r²SCAN+rVV10", "starting_structure": "a calculated one from the Alexandria database"}, "values": {"conductivity_W_per_m_K": null}, "ground_state": {"method": "r²SCAN+rVV10", "program": "dft", "energy_above_hull_meV_per_atom": 79, "magnetic_order": "none"}, "notes_on_the_results": {"notes": ["The conductivity isn't settled, since in displacements as large as thermal motion's at 600 K the cubic forces are 32.2% of the harmonic ones, and we trust force constants of the lattice at rest only up to 30%. The fitted force constants give no imaginary phonon.", "Its phonons' widths are on average 10.1% of their frequencies, where we trust this perturbation theory only up to 8%. The solution itself came to 0.51 W/(m K), as a mean over directions. That and the figures below may be far off, and count as no values. In our tests, crystals that were too anharmonic mostly came out at 0.4 to 0.9 times their measured conductivities, but CuI at 4 times. The force constants were fitted to the forces in 150 randomly displaced supercells, with Born charges found by perturbation theory with r²SCAN.", "By direction, the solution came to 0.59 W/(m K) in the plane of a and b, and 0.33 along c.", "The heat capacity is 1.32 MJ/(m³ K). In displacements as large as classical thermal motion's, the cubic forces are 32% of the harmonic ones. The strongest bonds set that figure, which says little of a loosely held atom. Over all the modes, most of which carry little heat, the phonons' widths are on average 10.1% of their frequencies. Four-phonon collisions make 26% of the scattering of those that carry the heat.", "Half of the heat is carried by phonons below 28 cm⁻¹, and nine tenths below 107, in a spectrum that reaches 211 and whose widest gap runs from 140 to 153. Half is carried by free paths of over 6.2 nm, in modes that hold 1.1% of the heat capacity. Half is carried by phonons that are faster than 1.5 km/s, and half by those that live longer than 3.8 ps. These medians follow whichever modes still carry the heat, so more scattering can raise them.", "By frequency, in steps of 20 cm⁻¹ from zero, the shares of the heat are 34, 31, 9, 7, 7, 3, 0, 1 and 4%, with 3% above 180. By branch, counted from the lowest at each wavevector, the first 6 carry 17, 31, 25, 4, 7 and 5%, and the other 6 together 11%.", "These are the 8 modes with the largest shares of the heat on this mesh of 3,969 wavevectors, each with its number of equivalent wavevectors, its frequency, speed and lifetime, and their joint share: branch 3 at q = (1/21, 0, 0), ×6, 14 cm⁻¹, 3.3 km/s, 29 ps, 7.3%; branch 2 at q = (1/21, 0, 0), ×6, 8 cm⁻¹, 1.8 km/s, 72 ps, 5.6%; branch 1 at q = (0, 1/21, 1/3), ×6, 10 cm⁻¹, 1.6 km/s, 43 ps, 2.5%; branch 1 at q = (1/21, 0, 0), ×6, 7 cm⁻¹, 1.5 km/s, 36 ps, 2.0%; branch 2 at q = (1/21, 1/21, 1/3), ×12, 16 cm⁻¹, 1.8 km/s, 15 ps, 1.7%; branch 3 at q = (1/21, 1/21, 0), ×6, 24 cm⁻¹, 3.0 km/s, 8.5 ps, 1.4%; branch 3 at q = (1/21, 1/21, 1/3), ×12, 28 cm⁻¹, 2.9 km/s, 4.8 ps, 1.4%; branch 3 at q = (1/21, 0, 1/3), ×6, 19 cm⁻¹, 2.9 km/s, 6.5 ps, 1.2%. The modes nearest Γ also stand for the longer waves that the mesh misses, so their shares, and those of the lowest frequencies, depend on the mesh. The four-phonon rates are sampled at random, so the lifetime and share of a mode that is scattered mostly that way can be far off.", "It would be 28% higher without four-phonon scattering, the same with one isotope of each element, and 1% lower by relaxation times, which treat every collision as resisting the flow. Tunnelling between modes gives 26% of it, or 0.13 W/(m K), which is left out of the shares of the heat above. Our own correction for the longest sound waves, which phono3py's mesh samples poorly, gives 8% of the conductivity. In grains of 100 nm, whose walls scatter every phonon, it is 0.44 W/(m K), or 86% as much. That includes 0.13 W/(m K) of tunnelling, which was calculated again with the walls' scattering added to the modes' widths. Of the heat in those grains, tunnelling aside, half is carried below 33 cm⁻¹ and nine tenths below 116, and the lowest three branches carry 68%. With tunnelling, the conductivity within such a grain is 0.51 W/(m K) along a, 0.51 along b and 0.31 along c. Tunnelling isn't calculated again for the mean values without four-phonon scattering and with one isotope of each element, but is held at 0.13 W/(m K).", "By the fitted force constants, the lowest optical mode at Γ is 52 cm⁻¹, moving the atoms mostly perpendicular to c, with 70% of its kinetic energy on In, 14% on Y and 12% on Se; and the lowest mode of the waves that double the cell, at q = (0, 0, 3/2), is 23 cm⁻¹, moving the atoms mostly perpendicular to c, with 31% of its kinetic energy on In, 31% on Te, 22% on Y and 16% on Se. Under 40 cm⁻¹ the fit can be off by tens of cm⁻¹, and can hide a weak instability. A mode can be low because its atoms are heavy, so these shares needn't show which atom is held most loosely.", "At 600 K its phonons are strongly damped. Heat then also shifts their frequencies, which is left out, and can change the value by a third or more.", "A separate calculation of its harmonic spectrum, by frozen waves, found no imaginary mode at its own wavevectors."]}, "run_times": {"this_property": ["Drawing of randomly displaced supercells: 1 s on 4 vCPUs (AMD EPYC).", "r²SCAN+rVV10 single point, 72 runs: from 6 s (32 atoms, 6 k-points) to 25 s (32 atoms, 24 k-points) on 16 vCPUs, summing to 12 min.", "r²SCAN+rVV10 single point, 82 runs: from 10 s (16 atoms, 2×2×2 k-mesh) to 31 s (24 atoms, 9 k-points) on 4 vCPUs, summing to 25 min.", "r²SCAN DFPT permittivity and Born charges with their ground state (4 atoms, 196 k-points, further k-points of its own for the field's response): 51 s on 4 vCPUs (AMD EPYC).", "phono3py and FourPhonon, phonon Boltzmann transport with three-phonon scattering and randomly sampled four-phonon processes, after a fit of force constants to given forces (4 atoms, 3,969 three-phonon q-points): 4.7 min on 16 vCPUs (AMD EPYC).", "Together these used 6.2 vCPU-hours."]}}